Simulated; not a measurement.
{"material": "amorphous SiO₂/largely crystalline HfO₂ with an oxide layer of 75% Pa and 25% B", "family": "dipole layers between amorphous silica and largely crystalline hafnia", "design": {"dopant": "B", "codopant": "Pa", "share": 75}, "added_cations_1e14_per_cm2": {"B": 1.81, "Pa": 5.44}, "method": "Learned potentials made this structure. NEP89 quenched the two films, and PET-MAD relaxed them, and then, with every mass set to 25 u, melted the middle of the stack at 5000 K, held it at 3200 K for 4.5 ps, cooled it to 1400 K in 9 ps and then to 100 K, and relaxed it. r²SCAN at 500 eV (PAW, Γ point, dipole correction) then relaxed it for up to 12 steps, towards 0.12 eV/Å. Atoms tagged 0 stayed where the potentials put them, and those tagged 2 moved as one body. The undoped stacks' and crystalline oxides' values were calculated beforehand in the DFT code, with the same PAW files. A threshold shift is the vacuum step of a blank, which is the same stack with a layer of HfO₂, less this stack's.", "check_against_measurements": "This method missed its check: for six elements, differences between mean shifts were 0.32 V off, where 0.25 was allowed and predicting no change gives 0.44. That supports a large change's direction, and not its size. The other quantities are unchecked. No measured shift was compared for B. No measured shift was compared for Pa.", "limits": "There is no silicon channel, gate metal or fixed charge, and the layer was put at the interface by hand. The potentials have no explicit long-range electrostatics. PET-MAD's energies favour large dipoles more than r²SCAN's do, so it probably exaggerates differences between layers. The slab's free faces can set its gap. The melt's height is fixed by an assumed volume for each oxide, which the added thickness mostly repeats.", "note": "This is one small glass. Its step scatters from glass to glass by 0.6 to 1.2 V, depending on the layer, so only the mean of many is a prediction. A state's shares are as the DFT code divides it among the atoms, and another division would give other shares.", "zero_of_the_shifts": "The blank only adds HfO₂ to HfO₂, which should shift nothing, yet its vacuum step lies 0.26 ± 0.05 V from that of the stack with no layer, for an unknown cause. So the zero of these shifts is unsure by about that much, and those from the blank were mostly more negative than the measured ones. This layer's mean shift is negative from the blank and positive from the stack with no layer, so the calculation doesn't show which way it moves a threshold.", "threshold_shift_of_all_cells_V": {"mean": -0.244, "standard_error": 0.064, "cells": 126, "mean_from_the_stack_with_no_layer": 0.022}, "r2SCAN": {"vacuum_step_hafnia_less_silica_eV": 0.477, "slab_gap_eV": 2.479, "highest_filled_state_shares": {"O": 0.96, "Si": 0.0, "Hf": 0.04, "Pa": 0.0, "B": 0.0}, "lowest_empty_state_shares": {"O": 0.11, "Si": 0.0, "Hf": 0.01, "Pa": 0.88, "B": 0.0}, "threshold_shift_V": -2.099, "largest_force_left_eV_per_angstrom": 0.108, "dopants": {"B": {"effective_coordination_number": 2.99, "oxygen_bond_angstrom": 1.366, "share_of_its_oxygens_on_Si": 0.5, "share_of_its_oxygens_on_Hf": 0.5}, "Pa": {"effective_coordination_number": 5.93, "oxygen_bond_angstrom": 2.202, "share_of_its_oxygens_on_Si": 0.28, "share_of_its_oxygens_on_Hf": 0.69}}, "Si_O_Si_bridges": 41, "oxygens_on_one_Si": 13, "O_O_bonds": 0}, "structure_from_the_learned_potentials": {"cell_angstrom": [10.5, 10.5, 30.0], "elements": "O Si O Si O O O Si Si Si Si O O O O O O O Si O O O O O O O O Si Si O O O Si Si Si Si O O O O O Si O Si Si O O Si O O O Si Si Si O O Si O O O O O O O O O O Si Si O O Si O O O O Hf O Hf O Hf O O O O O O O Hf O O O O Hf O Hf Hf Hf Hf Hf O O O O O O O O Hf Hf O O O O O O O O Hf Hf O O Hf O Hf O O Hf O Hf O Hf O O Hf O Hf O Hf Hf O Hf O O O Pa O O Pa O O Pa O O O Pa O O Pa O O O O O O B Pa O O B", "tags": "11100011011101111000110011011101001011001111000111100000000100000100000112211211111112122112122122112222121111211122211212222222211211212212112211111111111111111111111111", "positions_angstrom": [[0.002, 2.226, 11.249], [3.969, 1.405, 12.322], [6.806, 2.558, 10.116], [8.991, 2.382, 6.552], [5.299, 9.043, 7.451], [9.316, 6.219, 5.466], [3.188, 4.976, 14.457], [9.335, 1.171, 11.475], [4.609, 7.704, 8.034], [2.514, 3.524, 14.073], [6.788, 2.553, 11.752], [3.61, 10.418, 12.78], [9.418, 9.768, 7.814], [6.666, 4.538, 18.993], [6.892, 5.641, 9.817], [1.495, 6.193, 11.663], [4.288, 5.167, 9.833], [3.86, 3.095, 8.339], [1.38, 1.75, 6.911], [6.755, 5.609, 5.458], [3.552, 2.59, 13.287], [4.847, 7.633, 9.603], [10.026, 8.776, 5.465], [5.055, 3.831, 6.2], [6.768, 4.068, 12.304], [8.75, 0.787, 9.999], [8.08, 2.36, 7.906], [5.462, 6.259, 10.279], [6.809, 7.564, 12.66], [1.314, 4.018, 13.116], [10.437, 7.407, 7.664], [8.117, 1.836, 12.322], [5.292, 5.45, 6.132], [2.692, 6.386, 6.483], [3.043, 1.446, 9.348], [8.342, 5.941, 9.092], [5.649, 6.804, 11.789], [9.643, 5.387, 9.794], [0.071, 2.704, 6.824], [8.96, 0.892, 5.848], [1.99, 3.881, 9.783], [3.279, 9.542, 14.139], [8.828, 6.285, 17.012], [9.5, 8.744, 11.686], [9.948, 10.167, 6.315], [8.339, 5.241, 7.651], [8.464, 3.611, 5.633], [7.586, 1.501, 9.167], [9.738, 10.284, 12.189], [10.263, 7.872, 12.784], [5.547, 1.588, 12.113], [4.161, 2.634, 6.817], [5.199, 0.071, 7.966], [8.218, 5.172, 6.032], [0.951, 0.298, 6.313], [2.693, 2.35, 6.146], [10.4, 7.28, 6.033], [2.547, 5.174, 7.576], [3.906, 0.121, 8.944], [10.151, 8.652, 10.168], [8.208, 7.57, 8.933], [5.4, 6.366, 7.499], [3.919, 6.022, 5.449], [6.625, 0.3, 8.674], [1.715, 1.569, 8.474], [3.176, 1.694, 10.882], [4.995, 1.237, 6.84], [9.597, 8.398, 8.663], [3.162, 4.442, 8.904], [3.12, 7.67, 7.377], [1.366, 6.71, 5.631], [7.901, 4.869, 13.192], [4.599, 9.58, 15.102], [1.771, 9.681, 24.547], [1.772, 6.183, 24.551], [5.803, 6.029, 15.825], [0.914, 4.473, 19.99], [1.769, 2.68, 24.547], [4.976, 0.958, 19.865], [7.814, 2.529, 20.542], [3.031, 7.314, 18.924], [9.656, 3.392, 16.197], [0.373, 2.677, 20.956], [0.29, 6.155, 20.959], [0.514, 2.628, 18.216], [4.176, 4.433, 22.538], [6.817, 7.864, 18.195], [9.425, 4.439, 22.536], [2.922, 7.932, 24.123], [2.513, 3.109, 19.788], [3.112, 0.333, 19.857], [9.429, 7.931, 22.538], [8.269, 9.142, 19.99], [2.918, 0.931, 24.12], [6.696, 0.934, 22.734], [3.886, 5.827, 16.203], [0.336, 9.681, 23.018], [5.586, 6.183, 23.022], [6.41, 7.936, 20.191], [9.936, 7.917, 20.331], [9.422, 0.938, 22.535], [1.451, 4.433, 22.733], [9.462, 9.685, 24.486], [9.46, 2.685, 24.487], [8.253, 6.643, 20.256], [9.464, 6.183, 24.493], [2.678, 7.25, 16.932], [6.848, 9.436, 15.832], [8.005, 0.569, 20.808], [7.699, 4.752, 20.687], [6.7, 4.434, 22.732], [0.921, 7.813, 18.918], [4.8, 2.301, 18.414], [0.837, 5.301, 18.153], [4.172, 0.932, 22.537], [7.023, 6.182, 24.55], [4.213, 9.684, 24.495], [8.822, 0.838, 16.834], [1.144, 3.846, 16.721], [8.167, 0.933, 24.119], [6.878, 0.602, 18.843], [4.213, 6.18, 24.491], [8.172, 7.932, 24.122], [1.456, 7.932, 22.731], [2.918, 4.43, 24.121], [7.02, 2.685, 24.548], [6.703, 7.931, 22.733], [5.582, 2.684, 23.021], [7.022, 9.681, 24.548], [7.718, 9.656, 17.594], [7.479, 3.848, 16.767], [5.584, 9.682, 23.022], [4.517, 8.372, 19.568], [1.349, 0.044, 17.718], [0.333, 2.683, 23.018], [2.038, 10.295, 14.864], [8.17, 4.433, 24.121], [1.447, 0.932, 22.731], [0.156, 6.987, 17.082], [0.335, 6.184, 23.022], [0.351, 9.668, 20.921], [6.928, 5.924, 17.409], [4.178, 7.938, 22.54], [4.21, 2.682, 24.49], [1.863, 2.681, 15.271], [8.668, 2.568, 18.269], [6.101, 9.935, 20.961], [4.685, 6.052, 18.173], [1.219, 6.625, 13.668], [9.298, 4.263, 19.438], [6.195, 8.666, 13.648], [0.416, 4.362, 11.188], [9.562, 8.898, 17.397], [2.886, 8.011, 13.785], [7.923, 8.304, 11.711], [1.192, 0.998, 19.772], [0.472, 8.198, 15.426], [2.802, 5.647, 20.002], [4.31, 4.106, 19.336], [7.486, 6.383, 13.523], [8.073, 3.997, 14.505], [5.26, 2.618, 20.91], [5.897, 6.077, 20.942], [9.496, 0.89, 19.44], [0.741, 5.588, 15.561], [5.905, 9.209, 14.882], [0.302, 10.234, 16.079], [3.153, 4.236, 17.142], [9.341, 4.972, 12.486], [8.432, 3.804, 15.772]]}, "structure_after_r2SCAN": {"cell_angstrom": [10.5, 10.5, 30.0], "elements": "O Si O Si O O O Si Si Si Si O O O O O O O Si O O O O O O O O Si Si O O O Si Si Si Si O O O O O Si O Si Si O O Si O O O Si Si Si O O Si O O O O O O O O O O Si Si O O Si O O O O Hf O Hf O Hf O O O O O O O Hf O O O O Hf O Hf Hf Hf Hf Hf O O O O O O O O Hf Hf O O O O O O O O Hf Hf O O Hf O Hf O O Hf O Hf O Hf O O Hf O Hf O Hf Hf O Hf O O O Pa O O Pa O O Pa O O O Pa O O Pa O O O O O O B Pa O O B", "tags": "11100011011101111000110011011101001011001111000111100000000100000100000112211211111112122112122122112222121111211122211212222222211211212212112211111111111111111111111111", "positions_angstrom": [[-0.016, 2.199, 11.355], [3.854, 1.398, 12.403], [6.761, 2.508, 10.16], [8.991, 2.382, 6.552], [5.299, 9.043, 7.451], [9.316, 6.219, 5.466], [3.065, 4.941, 14.59], [9.31, 1.127, 11.497], [4.609, 7.704, 8.034], [2.379, 3.505, 14.153], [6.7, 2.449, 11.802], [3.432, 10.475, 12.986], [9.418, 9.768, 7.814], [6.558, 4.201, 19.166], [6.891, 5.64, 9.821], [1.424, 6.074, 11.863], [4.294, 5.17, 9.822], [3.86, 3.095, 8.339], [1.38, 1.75, 6.911], [6.755, 5.609, 5.458], [3.431, 2.665, 13.261], [4.853, 7.631, 9.604], [10.026, 8.776, 5.465], [5.055, 3.831, 6.2], [6.634, 3.929, 12.436], [8.774, 0.818, 9.984], [8.08, 2.36, 7.906], [5.464, 6.258, 10.292], [6.792, 7.472, 12.746], [1.134, 4.001, 13.254], [10.437, 7.407, 7.664], [8.042, 1.722, 12.329], [5.292, 5.45, 6.132], [2.692, 6.386, 6.483], [3.016, 1.414, 9.382], [8.342, 5.941, 9.092], [5.63, 6.771, 11.816], [9.632, 5.397, 9.834], [0.071, 2.704, 6.824], [8.96, 0.892, 5.848], [1.992, 3.897, 9.804], [3.187, 9.532, 14.32], [8.698, 6.066, 17.189], [9.496, 8.659, 11.732], [9.948, 10.167, 6.315], [8.339, 5.241, 7.651], [8.464, 3.611, 5.633], [7.577, 1.505, 9.177], [9.695, 10.221, 12.179], [10.276, 7.815, 12.843], [5.434, 1.512, 12.15], [4.161, 2.634, 6.817], [5.199, 0.071, 7.966], [8.218, 5.172, 6.032], [0.951, 0.298, 6.313], [2.693, 2.35, 6.146], [10.4, 7.28, 6.033], [2.547, 5.174, 7.576], [3.906, 0.121, 8.944], [10.129, 8.611, 10.186], [8.208, 7.57, 8.933], [5.4, 6.366, 7.499], [3.919, 6.022, 5.449], [6.625, 0.3, 8.674], [1.715, 1.569, 8.474], [3.099, 1.599, 10.923], [4.995, 1.237, 6.84], [9.597, 8.398, 8.663], [3.162, 4.442, 8.904], [3.12, 7.67, 7.377], [1.366, 6.71, 5.631], [7.808, 4.719, 13.282], [4.556, 9.491, 15.195], [1.584, 9.429, 24.725], [1.586, 5.931, 24.73], [5.714, 5.78, 16.029], [0.742, 4.228, 20.149], [1.583, 2.429, 24.726], [4.831, 0.666, 20.02], [7.676, 2.275, 20.687], [2.895, 7.037, 19.089], [9.538, 3.103, 16.324], [0.185, 2.438, 21.136], [0.123, 5.899, 21.128], [0.314, 2.451, 18.422], [3.99, 4.182, 22.716], [6.672, 7.618, 18.37], [9.239, 4.187, 22.715], [2.735, 7.68, 24.301], [2.331, 2.815, 19.968], [2.949, 0.044, 20.042], [9.243, 7.679, 22.716], [8.138, 8.908, 20.076], [2.732, 0.68, 24.298], [6.51, 0.682, 22.912], [3.802, 5.562, 16.433], [0.149, 9.429, 23.196], [5.4, 5.931, 23.2], [6.26, 7.682, 20.371], [9.798, 7.67, 20.52], [9.236, 0.686, 22.713], [1.264, 4.182, 22.911], [9.276, 9.433, 24.664], [9.274, 2.434, 24.666], [8.092, 6.407, 20.431], [9.277, 5.931, 24.672], [2.589, 7.002, 17.08], [6.748, 9.202, 16.026], [7.893, 0.323, 20.983], [7.546, 4.51, 20.887], [6.514, 4.183, 22.91], [0.777, 7.554, 19.091], [4.564, 2.019, 18.606], [0.682, 5.079, 18.289], [3.986, 0.681, 22.716], [6.837, 5.931, 24.729], [4.027, 9.432, 24.674], [8.741, 0.559, 17.001], [0.99, 3.632, 16.871], [7.981, 0.682, 24.298], [6.756, 0.392, 18.987], [4.027, 5.929, 24.669], [7.986, 7.68, 24.3], [1.269, 7.681, 22.91], [2.732, 4.179, 24.3], [6.833, 2.433, 24.727], [6.517, 7.68, 22.912], [5.396, 2.432, 23.2], [6.835, 9.43, 24.726], [7.619, 9.407, 17.813], [7.388, 3.627, 16.893], [5.397, 9.43, 23.201], [4.367, 8.101, 19.745], [1.117, -0.092, 17.909], [0.147, 2.432, 23.197], [1.955, 10.177, 15.155], [7.984, 4.182, 24.299], [1.261, 0.68, 22.909], [0.027, 6.742, 17.226], [0.149, 5.932, 23.2], [0.146, 9.451, 21.098], [6.81, 5.669, 17.628], [3.992, 7.687, 22.719], [4.023, 2.431, 24.668], [1.808, 2.614, 15.346], [8.522, 2.356, 18.468], [5.974, 9.681, 21.124], [4.572, 5.759, 18.388], [1.202, 6.602, 13.891], [9.143, 4.054, 19.619], [6.189, 8.554, 13.766], [0.383, 4.34, 11.265], [9.477, 8.646, 17.476], [2.776, 8.024, 13.862], [7.921, 8.197, 11.792], [1.067, 0.802, 20.006], [0.429, 7.975, 15.532], [2.624, 5.36, 20.139], [4.16, 3.818, 19.546], [7.416, 6.247, 13.592], [8.044, 3.905, 14.629], [5.084, 2.344, 21.058], [5.749, 5.805, 21.1], [9.35, 0.675, 19.592], [0.624, 5.386, 15.702], [5.857, 9.062, 15.019], [0.134, 10.041, 16.254], [3.005, 3.996, 17.364], [9.176, 4.762, 12.44], [8.336, 3.592, 15.9]]}, "run_times": ["melt and quench of 2 cells with the learned potential PET-MAD, 64 runs (170 atoms): 2,174 to 5,826 s each on 4 vCPUs (AMD EPYC, Intel Xeon).", "r²SCAN relaxation, 128 runs (170 atoms): 224 to 2,794 s each on 16 vCPUs (AMD EPYC, Intel Xeon).", "HSE06 single point, 4 runs (170 atoms): 547 to 1,471 s each on 16 vCPUs (AMD EPYC, Intel Xeon)."]}